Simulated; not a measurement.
{"formula": "BiSc4Te3", "space_group": "Cmmm", "property": "plasma frequency and Fermi velocity", "method": {"name": "r²SCAN+rVV10", "program": "The DFT code and BoltzTraP2 26.3.1", "known_error": "In our tests on 28 metals, its plasma frequencies missed the measured ones by 13% in the median and were mostly too high, most of all in the magnets Fe and FeSn, at 1.7 and 2.6 times the measured."}, "notes": ["BoltzTraP2 interpolated the bands from 8547 irreducible k-points. The sums over the Fermi surface are at 300 K, without spin–orbit coupling. The plasma frequency is Drude's, unscreened. All electrons are taken to have one mean free path λ, which isn't calculated. Correlations that make electrons heavier are left out."], "structure": {"cell": {"a": 8.338, "b": 11.785, "c": 4.16}, "sites": [["Bi", "2a", 0, 0, 0], ["Sc", "4h", 0.2503, 0, 0.5], ["Sc", "4i", 0, 0.2506, 0], ["Te", "2b", 0.5, 0, 0], ["Te", "4f", 0.25, 0.25, 0.5]], "relaxed_in": "r²SCAN+rVV10", "starting_structure": "a calculated one from the Alexandria database"}, "values": {"plasma_frequency_eV": 4.08, "rms_fermi_velocity_1e5_m_per_s": 5.03, "resistivity_times_mean_free_path_1e-16_ohm_m2": 15.8, "lowest_plasma_frequency_eV": 4.07, "highest_plasma_frequency_eV": 4.11, "resistivity_times_mean_free_path_along_best_axis_1e-16_ohm_m2": 15.7, "resistivity_times_mean_free_path_along_worst_axis_1e-16_ohm_m2": 15.9}, "ground_state": {"method": "r²SCAN+rVV10", "program": "dft", "energy_above_hull_meV_per_atom": 57, "magnetic_order": "none"}, "notes_on_the_results": {"notes": ["The plasma frequency is 4.11 eV along c, 4.07 along a and 4.07 along b, with a root mean square of 4.08. On their own k-mesh, these sums have 0.64 states per eV and atom at the Fermi level.", "The resistivity times λ is 15.7 × 10⁻¹⁶ Ω m² along c, 15.7 along a and 15.9 along b, with a harmonic mean of 15.8."]}, "run_times": {"this_property": ["r²SCAN+rVV10 single point with band energies, 15 runs (8 atoms, 240 k-points): from 10 s (bands at 72 k-points) to 56 s (bands at 2,137 k-points) on 16 vCPUs (AMD EPYC), summing to 7.8 min.", "BoltzTraP2, band interpolation and Boltzmann transport, 5 runs (8 atoms, 6 bands): from 4 s (72 irreducible k-points) to 47 s (3,048 irreducible k-points) on 4 vCPUs (Intel Xeon), summing to 69 s.", "BoltzTraP2, band interpolation and Boltzmann transport (8 atoms, 6 bands, 8,547 irreducible k-points): 4.9 min on 32 vCPUs (AMD EPYC).", "Together these used 4.7 vCPU-hours."]}}